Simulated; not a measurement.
{"formula": "MgPd2Cu", "space_group": "Fm-3m", "property": "orbital make-up of the electronic states", "method": {"name": "r²SCAN, with Löwdin's projections of the states", "program": "our DFT code", "known_error": "In our tests on 61 crystals, our DFT code and VASP agreed within 0.05 eV on a centre and 1 point on a share nine times in ten, but another choice of orbitals often changes a share by 10 to 60% of itself, and typically moves a centre by 0.1 eV, or by 0.3 for an early metal's d and 0.7 for a metal's p."}, "notes": ["Our DFT code projects the states on free atoms' orbitals, made orthogonal by Löwdin's method, and our own script averages over energy, so counts and shares are approximate.", "A shell's centre is the mean energy of the middle 80% of its filled states, over all its element's atoms, and its marks are the means around their 10% and 90% points. Its count includes its share of the bonds, so a formally empty shell has one too.", "Energies are from the Fermi level, and states are counted down to −12 eV. A shell may have gaps between its marks, so its centre is a mean and needn't be a level. Weight in a distant band can pull a mark far out, and the centre too.", "Densities of states are of both spins, and are converged to about 5%, except beside narrow peaks and in dips. Those at the Fermi level are averaged over about 0.1 eV, so beside a steep edge they take in its tail."], "caution": "Some of these results are doubtful; see the notes after them.", "values": {"filled_shells": {"Pd 4d": {"electrons_per_atom": 9.6, "centre_eV": -3.03, "lower_mark_eV": -4.6, "upper_mark_eV": -1.3}, "Cu 3d": {"electrons_per_atom": 9.8, "centre_eV": -2.25, "lower_mark_eV": -3.9, "upper_mark_eV": -1.2}}, "states_at_the_fermi_level_per_eV_per_atom": 0.17, "mean_states_per_eV_per_atom_in_ranges_from_the_fermi_level": {"−1.5 to 0 eV": 0.9, "−0.3 to 0 eV": 0.19, "0 to 0.3 eV": 0.16, "0 to 1.5 eV": 0.29}, "shares_at_the_fermi_level_percent": {"Pd 4d": 21, "Cu 3d": 13, "the rest": 65}, "states_at_the_fermi_level_per_eV_per_atom_of_its_element": {"Pd 4d": 0.073, "Cu 3d": 0.09}}, "structure": {"cell": {"a": 6.104}, "sites": [["Mg", "4a", 0, 0, 0], ["Pd", "8c", 0.25, 0.25, 0.25], ["Cu", "4b", 0.5, 0.5, 0.5]], "relaxed_in": "r²SCAN", "starting_structure": "a calculated one from the Open Quantum Materials Database"}, "ground_state": {"method": "r²SCAN", "program": "our DFT code", "energy_above_hull_meV_per_atom": 0, "magnetic_order": "none"}, "notes_on_the_results": {"notes": ["Within 1.5 eV of the Fermi level the density of states, per eV and atom and averaged over about 0.1 eV, is highest (2.91) at −1.25 eV. It stays above half of that from −1.83 to −1.07 eV, which reaches beyond those 1.5 eV. Within 1.5 eV of the Fermi level it is lowest (0.16) at +0.20 eV.", "The rest of the states lies in shells that aren't named, such as most elements' outer s, or in no orbital, as between the atoms. At the Fermi level it is so large that the named shells are a poor description. Most metals' empty p shells aren't projected on, so their neighbours' counts and shares take in part of that weight."]}, "run_times": {"this_property": ["Our DFT code, r²SCAN single point with density of states (4 atoms, 10×10×10 k-mesh, 19×19×19 k-mesh for the density of states): 14 s on 4 vCPUs (AMD EPYC)."]}}